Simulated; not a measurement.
{"formula": "CdSnP2", "space_group": "I-42d", "property": "sound speeds, the Debye temperature, and rough estimates of the thermal conductivity", "method": {"name": "Christoffel's equation for sound, starting from the crystal as relaxed in optB86b-vdW", "program": "VASP 6.6.1", "run_in": "optB86b-vdW", "by_quantity": ["Debye temperature, longitudinal speed of sound, transverse speed of sound: optB86b-vdW, from the elastic constants"], "in_general": "The elastic constants, from strained cells in the ground state's own method, give the speeds and the Debye temperature. Cahill's model gives the conductivity of a glass, and Slack's formula a rough one for the crystal, with no scattering calculated and the anharmonicity guessed from Poisson's ratio. In our test on 51 measured crystals, with r²SCAN's elastic constants, Slack's was typically off by a factor of 2.6, either way. The ground state's own program gives the stresses. Our own scripts fit the elastic constants to them, and apply the published formulas."}, "values": {"longitudinal_sound_speed_of_a_polycrystal_in_km/s": 4.56, "shear_sound_speed_of_a_polycrystal_in_km/s": 2.44, "Debye_mean_of_the_sound_speeds_in_km/s": 2.69, "highest_sound_speed_in_any_direction_in_km/s": 4.86, "lowest_sound_speed_in_any_direction_in_km/s": 1.92, "acoustic_impedance_of_a_polycrystal_in_MRayl": 21.7, "Debye_temperature_from_the_elastic_constants_in_K": 272, "least_lattice_thermal_conductivity_at_300_K_by_Cahill's_model_in_W/(m_K)": 0.57, "lattice_thermal_conductivity_at_300_K_by_Slack's_formula_in_W/(m_K)": 3.6}, "structure": {"cell": {"a": 5.935, "c": 11.634}, "sites": [["Cd", "4a", 0, 0, 0], ["Sn", "4b", 0, 0, 0.5], ["P", "8d", 0.2549, 0.25, 0.125]], "relaxed_in": "optB86b-vdW", "starting_structure": "a calculated one from the Materials Project"}, "notes_on_the_results": {"notes": ["Sound, from the elastic constants by VASP's optB86b-vdW: in a polycrystal 4.56 km/s lengthwise and 2.44 in shear, from a bulk modulus of 61.1 GPa, a shear modulus of 28.2 GPa and a density of 4.75 g/cm³. Its acoustic impedance is 21.7 MRayl.", "The three waves' speeds in km/s are 4.24, 2.85 and 2.83 along a; 4.20, 2.85 and 2.85 along c. Over all directions they range from 1.92 to 4.86.", "Debye temperature: 272 K, from a mean speed of 2.69 km/s, which is over the single crystal's directions and weights the slowest waves most.", "Cahill's model gives 0.57 W/(m K) at 300 K for the conductivity that its lattice would have as a glass, which is roughly the least that it could have.", "Slack's formula gives 3.6 W/(m K) at 300 K, for 8 atoms in the primitive cell and a Grüneisen parameter of 1.77, which is only guessed from Poisson's ratio, 0.30. No scattering of phonons was calculated."]}, "run_times": {"this_calculation": ["The learned potential PET-OMat, finite-difference Hessian to precondition DFT's relaxation, 4 runs (8 atoms): 10 to 12 s each on 4 vCPUs (AMD EPYC), summing to 44 s.", "VASP, optB86b-vdW relaxation in a fixed cell for the elastic constants, 4 runs (8 atoms, 12×12×12 k-mesh): from 6.0 min (2 steps) to 24 min (3 steps) on 16 vCPUs, summing to 63 min.", "Together these used 17 vCPU-hours."]}}